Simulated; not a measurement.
{"formula": "TlInSe2", "space_group": "I4/mcm", "property": "the bulk modulus, at the volume where the RPA's energy is least", "method": {"name": "the RPA on the bulk modulus, starting from the crystal as relaxed in r²SCAN+rVV10", "program": "VASP 6.6.1; our DFT code", "by_quantity": ["bulk modulus: RPA"], "in_general": "Exact exchange plus correlation in the random-phase approximation (RPA), on r²SCAN's orbitals, at five volumes, without vibrations. The ground state's own method gives the curve's shape. Against measurements listed by Goldzak et al. (2022) and Levämäki et al. (2014), it missed on average by 2% for seven simple insulators, 4% for ten nonmagnetic transition metals and 7% for five soft metals. r²SCAN missed by 3, 8 and 6%. VASP gives the exchange and correlation energies, or our DFT code for a soft metal, and in a check the other repeats them. Our own scripts choose the cells, combine and extrapolate the runs, and fit the curve.", "caveats": ["The error is judged from the energies' scatter and their changes with the settings, and from the error of the volume, on which a modulus depends steeply. It leaves out the RPA's own error."]}, "notes": ["The error is judged from the energies' scatter and their changes with the settings, and from the error of the volume, on which a modulus depends steeply. It leaves out the RPA's own error. The calculations went as far as 27 k-points."], "structure": {"cell": {"a": 8.06, "c": 6.859}, "sites": [["Tl", "4a", 0, 0, 0.25], ["In", "4b", 0, 0.5, 0.25], ["Se", "8h", 0.1736, 0.6736, 0]], "relaxed_in": "r²SCAN+rVV10", "starting_structure": "a measured one from the Crystallography Open Database"}, "values": {"bulk_modulus_by_the_RPA_in_GPa": 30}, "notes_on_the_results": {"notes": ["VASP calculated the energy by the RPA, with exact exchange, on r²SCAN's orbitals, at 25.20, 27.16, 29.28, 31.56 and 34.02 Å³ per atom. The cell's shape changes as it does under a slight pressure in r²SCAN+rVV10. At each volume, r²SCAN+rVV10 relaxed the atoms.", "Bulk modulus by the RPA: 30 ± 3 GPa, at zero pressure and without vibrations. That is at 27.84 Å³ per atom, where its energy is least.", "From the same cells r²SCAN+rVV10 gives 31 GPa, at its own 27.85 Å³ per atom. The two methods' own moduli differ by no more than the error, so this doesn't settle which is the larger.", "At those volumes the RPA's energy lies 31, 0, 9, 37 and 84 meV per atom above the lowest of them, and r²SCAN+rVV10's figures are 28, 0, 5, 35 and 85.", "r²SCAN+rVV10's curve is scaled and tilted to fit the RPA's energies, which scatter about it by 2.3 meV per atom. The symmetry is kept, so nothing here tests whether the crystal is stable."], "on_the_method": {"uncertainty_of_the_calculation": {"bulk modulus": "2.3 GPa"}}}, "run_times": {"this_calculation": ["Our DFT code, r²SCAN+rVV10 relaxation in a fixed cell, 9 runs (8 atoms, 192 k-points): from 6 s (1 step) to 46 s (3 steps) on 16 vCPUs, summing to 2.7 min."]}}